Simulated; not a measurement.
{"formula": "Ga2GeTe", "space_group": "I-42d", "property": "point defect", "of": {"defect": "interstitial H"}, "method": {"name": "HSE06 supercell at one k-point, with the atoms held where r²SCAN+rVV10 left them after a search in PBEsol, and corrected for its size", "program": "VASP 6.6.1, with our DFT code for the band gap and the permittivities, our DFT code for the step to the valence-band top, and pydefect 0.10.1 for the correction", "known_error": "Hydrogen's levels were 0.09 eV from measured ones on average in eight semiconductors. Any check of this hybrid's levels against measurement, here or in the notes, used r²SCAN's step from the supercell's highest filled level to the valence-band top. None was repeated with the hybrid's own step, which is used here. That step is calculated in our DFT code, and is taken to be the same in VASP."}, "notes": ["Charges from +1 to −1 were calculated, in a supercell of 48 atoms whose images lie 11.1 Å apart. There, at one mean-value k-point, away from Γ, VASP relaxed twelve defect structures with PBEsol, and then, with r²SCAN+rVV10, the best at each charge that the defect held. A relaxation stops, often at its first step in the second functional, once it is predicted to gain under 4 meV more in the first or 8 meV in the second, and that gain is counted. One that runs out of steps may have up to 50 meV left. The size correction (after Kumagai and Oba) uses a static permittivity of 15.7 to 16.3 by axis.", "Only its likeliest places were calculated, so a lower one may have been missed. Only the nearest neighbours are listed, so longer bonds may be left out.", "The remaining notes are on the crystal's structure and ground state.", "Without spin–orbit coupling, a narrow gap in r²SCAN+rVV10 of a compound of Sb, Te, Hg or Tl can be too wide as well as too narrow.", "With spin–orbit coupling a gap in r²SCAN+rVV10 is usually too narrow, so it needn't be nearer the real one than the gap without."], "structure": {"cell": {"a": 5.934, "c": 11.879}, "sites": [["Ga", "8d", 0.2056, 0.25, 0.125], ["Ge", "4a", 0, 0, 0], ["Te", "4b", 0, 0, 0.5]], "relaxed_in": "r²SCAN+rVV10", "starting_structure": "a calculated one from the Alexandria database"}, "values": {"host_band_gap_eV": 1.13, "stable_charges": [1, -1], "transition_levels": [{"charges": "+1/-1", "above_valence_band_eV": 0.6, "below_conduction_band_eV": 0.53}]}, "ground_state": {"method": "r²SCAN+rVV10", "program": "our DFT code", "energy_above_hull_meV_per_atom": 0, "magnetic_order": "none"}, "notes_on_the_results": {"notes": ["VASP then ran HSE06 on three of the defect's structures and on the perfect cell, with the atoms held. Those are the states that were stable in r²SCAN or might become so, and the hybrid hasn't tested any other charge. The valence-band top is the perfect cell's highest level, moved by HSE06's own step from its k-point to the true top, and the gap of 1.1 eV is HSE06's by our DFT code. These values leave out spin–orbit coupling, which narrows the ground state's gap by 0.17 eV. The step from the perfect cell's highest filled level to the valence-band top is 0.43 eV, by two HSE06 runs in our DFT code on r²SCAN+rVV10's structures: the perfect supercell at its one k-point, and the crystal's own cell on a k-mesh. Having only one k-point shifts that level, usually downwards through the exact exchange, and counting the step from it cancels that error.", "As the Fermi level rises through the gap, the defect's charge goes from +1 to −1. (+1/−1) lies 0.60 eV above the valence-band top and 0.53 eV below the conduction-band bottom. It takes more than one electron at once (negative U), and there the charge 0 lies 0.52 eV higher by a hydrogen-like estimate.", "Counting from the valence-band top, the study from r²SCAN+rVV10's energies, in the same gap, has (+1/−1) at 0.50 eV.", "At a charge of +1, it has 1 Ge at 1.62 Å and 1 Ga at 1.70 Å. At a charge of −1, it has 2 Ga at 1.75 to 1.80 Å."]}, "run_times": {"this_property": ["Our DFT code, r²SCAN single point, 2 runs (8 atoms): 12 s (75 k-points) and 16 s (200 k-points) on 4 vCPUs (Intel Xeon).", "Our DFT code, r²SCAN single point with band energies, 3 runs (8 atoms): from 6 s (5×5×5 k-mesh, bands at 4 k-points) to 23 s (147 k-points, bands at 3 k-points) on 4 vCPUs, summing to 51 s.", "Our DFT code, HSE06 single point with band energies (8 atoms, 75 k-points, bands at 3 k-points): 58 s on 16 vCPUs (AMD EPYC).", "Our DFT code, r²SCAN DFPT Γ-point phonons, permittivity and Born charges with their ground state (8 atoms, 200 k-points, further k-points of its own for the field's response): 3.3 min on 4 vCPUs (AMD EPYC 9R45).", "pydefect, finite-size charge corrections, 14 runs: 2 to 3 s each on 4 vCPUs, summing to 29 s.", "Our DFT code, HSE06 single point of the perfect supercell for the step to the valence-band top (48 atoms, 1 k-point): 27 s on 16 vCPUs (Intel Xeon).", "Our DFT code, HSE06 single point with band edges for the step to the valence-band top (8 atoms, 125 k-points): 24 s on 16 vCPUs (Intel Xeon).", "Its runs, timed or not, include those on the perfect crystal, and the semilocal search for the defect's structures."]}}